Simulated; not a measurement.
{"film": "amorphous InGaZnO₄ of low density (4.75 g/cm³)", "defect": "one added H", "series": "Added H atoms in amorphous InGaZnO₄ of low density (4.75 g/cm³), from site to site", "method": "Plane-wave PAW DFT in our DFT code, at the one k-point (¼, ¼, ¼) and at the film's own fixed lattice. r²SCAN found the structures, with the middle of a smooth cutoff at 330 eV in the searches and then at 540 eV. HSE06, DD-PBE0 and HISS are single points at those structures, at 510 eV. DD-PBE0 has 1/ε∞ = 0.337 of exact exchange, by the film's calculated ε∞, and HISS is a double range-separated hybrid. An even number of electrons was relaxed without spin, and then tested for a lower magnetic state in r²SCAN, but in the hybrids only at saddles with a narrow gap. \"HSE06, relaxed\" is no single point, but has each structure converged again in HSE06. At each charge DFT relaxed starting structures about the site, and for a full shell that stayed there a learned potential proposed more. The lowest form at the site was taken, which needn't be the lowest in the cell. Where hops were searched, it then settled, step by step, into any lower minimum that it reaches with its electrons kept, either over less than 0.2 eV or, if that minimum is no hop away, by a way no higher than its lowest hop. Values are for the settled form unless they say otherwise. H was searched throughout one sphere, of radius 3.5 Å about an O, so its forms lie at different places. At +1 it's a hydroxyl. At −1 it was searched as H⁻ on metal, and separately as a hydroxyl beside two electrons that metals trap within 4.2 Å of the H, and a level takes the lower of those in each method unless it says otherwise. That second search mostly began by drawing two metals together as the O between them made way. It had no learned potential, hops or settling, so how fast its form arises is unknown, and charge 0 wasn't started from it. A formation energy has the Fermi level at the conduction edge, counts O from ½O₂ and H from ½H₂ at rest, and has Kumagai and Oba's correction for a charge's images. A level (q/q′) is the Fermi level at which those charges tie. Levels are counted from the same method's conduction edge in the perfect cell, with its atoms at rest, so a negative one is in the gap and a positive one in the band. That edge is at Γ, from a 2×2×2 mesh. Electrons that spread over more than a quarter of the atoms are the band's, and give no value. Atoms' shares and charges, lengths and harmonic wavenumbers are r²SCAN's. A free energy adds the ideal gas and three modes for each atom that comes or goes, and no other change in the film's vibrations or edges. To see whether the glass itself had relaxed, each full shell's form was undone, with any missing O put back in the best of up to 25 holes. A form one hop away wasn't, and may include such a gain. It's the end of one of the lowest few hops, and others may end lower. In, Ga and Zn count as bonded to O within 2.65, 2.35 and 2.5 Å, and to H within 2.45, 2.2 and 2.25. A bond to O is broken or made if it passes that by 0.15 Å on both sides. Coordinates are in Å from the O, the vacant site, the H or the middle of two H.", "film's_making": "The film is modelled by 8 cubic, periodic and stoichiometric cells of 168 atoms, with no surface and no hydrogen of their own. A learned potential cooled each from a melt, at 10 K/ps from 1,900 to 700 K, in a swollen box that it then released, which left it less dense, with wider voids. r²SCAN relaxed the cells to zero pressure, though a cube keeps a shear stress of about 1 GPa, and aged them: it put a vacancy (neutral, and +2) or a proton at each O, or a hydride beside each metal atom, relaxed, undid that and relaxed again, and kept any form that was over 0.04 eV lower with no O–O or metal–metal bond. A wider search can still find lower ones. A sputtered or ALD film isn't made so, and its structure may differ.", "known_errors": "At 34 sites r²SCAN's search was repeated with twice the effort and another seed. Of their 60 forms, 49 kept their energy within 0.05 eV. Seven came out lower, by up to 0.4 eV (about 30% of r²SCAN's gap), and four higher, by up to 0.75. Forms in five compositions were relaxed again in cells eight times as large, in r²SCAN at the lower cutoff and with no new search. Some bare vacancies then gave their electrons to the band, and fell by 0.4 to 1.5 eV (30% of r²SCAN's gap or more), so the small cell can hold forms that a film wouldn't. They were all three neutral ones whose filled level lay within 0.3 eV of the conduction edge, three of 13 from there to 0.7, and seven of nine at +1 within 0.6, but none of 13 deeper forms. With electrons kept at the defect, 39 levels moved by 0.05 eV (root mean square; 4% of that gap), and 81 formation energies by 0.06, but 20 others, in which more than five atoms move over 0.5 Å, by 0.18 (15%). At the same structures, 16 r²SCAN levels differed in VASP by 0.04 eV, and 40 formation energies by 0.07 (root mean squares; 3 and 5% of the gap). From each method's conduction edge, 29 levels lay on average 0.57 eV higher in r²SCAN than in the RPA with G₀W₀'s edge, and 0.40 higher in HSE06 (19 and 14% of G₀W₀'s gap). DD-PBE0's and HISS's differed from the RPA's by 2 and 5% of it (root mean squares), though their gaps are 17% wider. Those tests were made before the hydroxyl was searched at −1. With about twice the starts its energy stayed within 0.05 eV at 17 of 24 sites, fell at six, by up to 0.3 eV (about 25% of r²SCAN's gap), and rose at one, by 0.4. A site then also starts from the whole cell's other minima, which lowered about one in eight, by a median of 0.3 eV and up to 1.2. Others may be missed by as much. In cells eight times as large, 20 forms with two electrons trapped beside one H were relaxed again too. Five of the nine whose filled level lay over r²SCAN's conduction edge or within 0.3 eV of it gave them to the band, but none of 11 deeper ones. With their electrons kept, their levels moved by 0.05 eV (root mean square; 3% of r²SCAN's gap). With the hydroxyl, 13 r²SCAN levels differed in VASP by 0.02 eV (2% of the gap), and 11 lay on average 0.57 eV over the RPA's, HSE06's 0.36 over, DD-PBE0's 0.04 under and HISS's 0.06 over (19, 12, 1 and 2% of G₀W₀'s gap). The correction for images puts its whole charge at the H, which by a model of two point charges lowers its level by about 0.02 eV.", "lab_check": "We found no measured thermodynamic level or formation energy of this defect in an amorphous film, so those and their trends with composition are unchecked. r²SCAN and HSE06 make H a shallow donor in crystalline ZnO, In₂O₃ and β-Ga₂O₃, as H or muonium is observed to be, while DD-PBE0 and HISS put its (+1/−1) level 0.3 eV under β-Ga₂O₃'s conduction edge. In dense amorphous InGaZnO₄ each method makes the lowest H⁺ stabler than the lowest H⁻ up to the conduction edge, in all eight cells, and in HSE06 no neutral atom was stable at any of 58 sites, as measured carriers and muons imply. A hydroxyl beside two trapped electrons, which was searched after that check, is stabler than the cell's lowest H⁺ at the edge in one of them in DD-PBE0 and HISS, and in none in r²SCAN or HSE06. With no bar set, H⁻'s filled level there (at the 50 or so sites where it stood out from the valence band) was on average 27% shallower in HSE06 than a measured state that grows with H but may be OH's, and 3 to 6% deeper in HISS and DD-PBE0. Five of hydrogen's harmonic wavenumbers in crystalline ZnO and In₂O₃ were 5.3% from measured ones in r²SCAN (root mean square, with the stretches' anharmonicity taken out), which just misses our bar of 5%. HSE06's gap of amorphous InGaZnO₄ is 21% under measured ones, and DD-PBE0's and HISS's are 8 to 9% over.", "cell": {"atoms": "In24 Ga24 Zn24 O96", "side_Å": 13.84, "film's_density_g/cm³": 4.75}, "site": "cell 6, site 164, an O that was chosen at random, apart from its cell's others", "cell's_gap_eV": {"r²SCAN": 1.45, "HSE06": 2.57, "DD-PBE0": 4.1, "HISS": 3.4, "HSE06, relaxed": 2.64}, "calculated_static_permittivity_in_the_correction": 8.0, "charges": [{"charge": "+1", "starting_structures": "56, of which 11 went to another place or bonding", "hydrogen_is": "a hydroxyl", "hydrogen": [{"nearest_O_Å": 1.005, "next_O_Å": 1.61, "between_those_O_Å": 2.57, "nearest_O's_metals": "In at 2.20 Å (6 O), In at 2.22 Å (5 O), In at 2.22 Å (6 O)", "Bader_charge_e": 0.64}], "from_the_chosen_site_Å": 1.05, "film's_change": {"furthest_move": "O by 0.95 Å", "move_over_0.5_Å": "4 O, 1 Zn and 1 Ga", "bonds_broken": "1 Ga–O and 1 Zn–O", "bonds_made": "1 In–O"}, "atoms_within_3.5_Å_xyz": "H 0.00 0.00 0.00; O 0.04 0.88 0.49; O 0.03 -1.59 -0.21; In 0.51 0.16 2.53; Ga 1.72 -2.02 0.45; O -0.86 -0.18 -2.61; Ga -0.70 -1.88 -1.92; In -1.92 1.68 1.14; In 1.09 2.67 -0.25; O -1.16 -1.20 2.45; In -1.67 -2.53 0.91; Zn 0.74 0.73 -3.01; O 2.91 -1.20 -0.72; O 1.89 -1.49 2.18; O -3.26 0.67 -0.05; O 2.64 1.16 1.81; O 0.30 2.52 -2.27; O 2.75 1.75 -1.22", "H's_wavenumbers_cm⁻¹": [2932, 1069, 1012], "formation_energy_eV": {"r²SCAN": -0.86, "HSE06": -0.67, "DD-PBE0": -0.05, "HISS": -0.4, "HSE06, relaxed": -0.64}, "of_which_the_images'_correction_in_r²SCAN_eV": 0.13}, {"charge": "0", "searched_without": "any start from the hydroxyl beside trapped electrons, which with one electron may be a form too, and the lowest", "starting_structures": "2, of which 1 trapped their charge elsewhere in the film and 1 gave electrons to the conduction band", "no_form": "r²SCAN found none here, and the hybrids weren't tried."}, {"charge": "−1", "searched_as": "H⁻ on metal", "starting_structures": "45, of which 12 went to another place or bonding and 8 gave electrons to the conduction band", "hydrogen_is": "H on metal", "hydrogen": [{"nearest_O_Å": 2.549, "its_metals": "Ga at 1.55 Å (4 O)", "Bader_charge_e": -0.37}], "from_the_chosen_site_Å": 5.76, "film's_change": {"furthest_move": "O by 1.46 Å", "move_over_0.5_Å": "3 O", "bonds_made": "1 In–O"}, "atoms_within_3.5_Å_xyz": "H 0.00 0.00 0.00; Ga 0.68 0.00 1.40; O -1.63 -1.39 -1.38; O 0.91 -2.02 1.42; In -0.37 -2.59 -0.28; Zn -2.71 -0.43 -0.08; O 0.31 2.11 1.79; O 1.60 0.78 -2.44; O -2.42 -0.50 1.85; O 2.44 0.27 1.88; O -0.05 0.12 3.15; In -1.68 1.39 2.62; O -3.00 1.38 -0.88", "H's_wavenumbers_cm⁻¹": [1915, 753, 520], "formation_energy_eV": {"r²SCAN": 0.85, "HSE06": 0.74, "DD-PBE0": 0.15, "HISS": 0.46, "HSE06, relaxed": 0.72}, "of_which_the_images'_correction_in_r²SCAN_eV": 0.13, "to_add_for_a_free_energy_eV": {"for its H, against 0.05 bar of H₂": {"100 °C": 0.31}}}, {"charge": "−1", "searched_as": "a hydroxyl beside two trapped electrons", "starting_structures": "94, of which 31 went to another place or bonding, 37 gave electrons to the conduction band and 4 trapped their charge elsewhere in the film", "hydrogen_is": "a hydroxyl", "hydrogen": [{"nearest_O_Å": 0.976, "next_O_Å": 2.17, "between_those_O_Å": 2.94, "nearest_O's_metals": "In at 2.24 Å (6 O), In at 2.25 Å (6 O), In at 2.26 Å (5 O)", "Bader_charge_e": 0.62}], "trapped_electrons": {"of_the_highest_filled_level": "Ga with 3 O has 17% (and gains 0.55 e), In with 4 O has 16% (and gains 0.48 e)", "closest_of_those_metals": "Ga–In at 2.74 Å, against 3.34 in the perfect film"}, "from_the_chosen_site_Å": 1.11, "film's_change": {"furthest_move": "Zn by 1.68 Å", "move_over_0.5_Å": "1 Zn and 2 O", "bonds_broken": "1 Ga–O and 1 Zn–O", "bonds_made": "2 Zn–O"}, "atoms_within_3.5_Å_xyz": "H 0.00 0.00 0.00; O 0.19 0.69 0.66; O -0.05 -2.17 0.04; O -0.62 -0.29 -2.11; In -1.76 1.58 1.38; In 0.64 0.00 2.75; Ga 1.80 -2.12 0.54; In 1.32 2.50 -0.02; Ga -0.64 -2.16 -1.76; Zn 0.95 0.53 -2.74; O -3.12 0.63 0.21; O 0.55 2.39 -2.04; O -1.03 -1.27 2.81; O 3.04 -1.27 -0.56; O -0.72 3.25 0.38; O 1.97 -1.60 2.28", "H's_wavenumbers_cm⁻¹": [3561, 890, 662], "trapped_electrons'_Kohn–Sham_level_eV": {"r²SCAN": -0.2, "HSE06": -0.72, "DD-PBE0": -1.94, "HISS": -1.13, "HSE06, relaxed": -0.83}, "formation_energy_eV": {"r²SCAN": 0.49, "HSE06": 0.43, "DD-PBE0": 0.05, "HISS": 0.57, "HSE06, relaxed": 0.39}, "of_which_the_images'_correction_in_r²SCAN_eV": 0.12, "relaxed_at_+1,_in_r²SCAN_at_the_lower_cutoff": {"over_the_form_given_at_+1_eV": 1.16, "film's_furthest_atom_from_its_first_place_Å": 1.96}}], "level_(+1/−1)_from_the_conduction_edge_eV": {"r²SCAN": 0.67, "HSE06": 0.55, "DD-PBE0": 0.05, "HISS": 0.43, "HSE06, relaxed": 0.52}, "that_level_with_each_form_at_−1_eV": {"searched as H⁻ on metal": {"r²SCAN": 0.86, "HSE06": 0.71, "DD-PBE0": 0.1, "HISS": 0.43, "HSE06, relaxed": 0.68}, "searched as a hydroxyl beside two trapped electrons": {"r²SCAN": 0.67, "HSE06": 0.55, "DD-PBE0": 0.05, "HISS": 0.49, "HSE06, relaxed": 0.52}}, "stable_charge_at_the_conduction_edge,_before_any_hop": {"r²SCAN": "+1", "HSE06": "+1", "DD-PBE0": "+1", "HISS": "+1", "HSE06, relaxed": "+1"}, "those_methods_agree_on_it": true, "notes": ["At charge +1, the film doesn't go back once the defect is undone, but in r²SCAN stays 0.08 eV over where it began.", "In the first form at −1, it settled outside the places or the bonding that were searched, and the values are for where it went.", "In the second form at −1, in r²SCAN, the highest filled level lies over the conduction edge or within 0.3 eV of it, so in a larger cell the band may take its electrons.", "In the second form at −1, the film doesn't go back once the defect is undone, but in r²SCAN stays 0.97 eV over where it began.", "A run of this site's repeat in the RPA or G₀W₀ failed, so what rests on it isn't given."], "note_on_the_runs": "A run of rough relaxations has up to four, with the time of all and the steps of the longest.", "run_times": ["rough r²SCAN relaxations of a search, in our DFT code, 32 runs (168 to 169 atoms): 63 to 517 s each on 8 vCPUs (AMD EPYC).", "relaxations with a learned potential, and not DFT, 2 runs (169 atoms): 7 to 8 s each on one shared H100.", "rough r²SCAN relaxations of a search, in our DFT code, 29 runs (168 to 169 atoms): 99 to 2,420 s each on 4 vCPUs (AMD EPYC, Intel Xeon).", "r²SCAN relaxation and single point, in our DFT code, 6 runs (168 to 169 atoms): 187 to 812 s each on 8 vCPUs (AMD EPYC, Intel Xeon).", "single points in HSE06, DD-PBE0, HISS, with the search for lower states, in our DFT code, 2 runs (169 atoms): 43 to 48 s each on one H100.", "HSE06 relaxation and single point, in our DFT code, 3 runs (168 to 169 atoms): 25 to 32 s each on one H100.", "r²SCAN force constants by finite differences, in our DFT code, 3 runs (169 atoms): 226 to 654 s each on 8 vCPUs (AMD EPYC, Intel Xeon).", "single points in HSE06, DD-PBE0, HISS, with the search for lower states, in our DFT code, 2 runs (168 to 169 atoms): 49 to 61 s each on one H200.", "HSE06 relaxation and single point, in our DFT code (169 atoms): 33 s on one H200.", "the molecule H₂ in each method, in our DFT code (2 atoms): 55 s on one H200.", "single point with r²SCAN, then GW, in our DFT code (168 atoms): 58 s on one H200.", "single point with r²SCAN, then the RPA, in our DFT code (169 atoms): 129 s on one H200.", "single points in r²SCAN, HSE06, DD-PBE0, HISS, with the search for lower states, in our DFT code (168 atoms): 139 s on one H200.", "single points in HSE06, with the search for lower states, in our DFT code (168 atoms): 41 s on one H200."]}